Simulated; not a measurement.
{"formula": "Sr6P3O", "space_group": "Cmc2_1", "property": "Bader charges", "method": {"name": "r²SCAN+rVV10, with Bader's analysis of the density", "program": "our DFT code", "known_error": "In our tests on over 100 crystals, our DFT code's and VASP's mean charges of an element differed by 0.01 e in the median, and by about 0.3 e at most, in perchlorates, where our DFT code's match a calculation with all the electrons."}, "notes": ["Sites are numbered by element in the order of the structure's list, and are given only where an element's atoms differ by 0.05 e or more.", "A Bader charge is not an oxidation state: in a salt it's usually smaller, and in an alloy it also counts how the atoms share the space.", "Our own script averages the atoms' charges, and gives any maximum of the density on a bond between two like atoms of a non-metal or metalloid to those atoms.", "Electrons between the atoms, as in an electride, count as an atom's unless the density has a maximum there.", "The remaining notes are on the crystal's structure and ground state.", "r²SCAN+rVV10 can give a metal moments that are too large, or that the real one lacks, and can choose the wrong order."], "caution": "The crystal's structure or ground state is in some doubt; see the notes after the results.", "values": {"mean_charges_e": {"Sr": 1.37, "P": -2.22, "O": -1.56}, "charges_of_unlike_sites_e": {"Sr1": 1.43, "Sr2": 1.38, "Sr3": 1.39, "Sr4": 1.32, "P1": -2.35, "P2": -2.15}, "mean_basin_volumes_Å3": {"Sr": 22.9, "P": 49.5, "O": 22.5}}, "structure": {"cell": {"a": 11.821, "b": 14.635, "c": 7.122}, "sites": [["Sr", "4a", 0, 0.0394, 0], ["Sr", "4a", 0, 0.2161, 0.4868], ["Sr", "8b", 0.1497, 0.2617, 1.0008], ["Sr", "8b", 0.1563, 0.4812, 0.4711], ["P", "4a", 0, 0.3839, 0.7532], ["P", "8b", 0.1821, 0.1061, 0.6987], ["O", "4a", 0, 0.1809, 0.1563]], "relaxed_in": "r²SCAN+rVV10", "starting_structure": "a calculated one from the Alexandria database"}, "ground_state": {"method": "r²SCAN+rVV10", "program": "our DFT code", "energy_above_hull_meV_per_atom": 93, "magnetic_order": "ferromagnetic", "kind_of_order_is_decided_in_this_method": false}, "notes_on_the_results": {"notes": ["The remaining notes are on the crystal's structure and ground state.", "The magnetic order is undecided, since a rougher run with opposed spins, which are slight within the atomic spheres, ended near or below parallel spins and wasn't followed up."]}, "run_times": {"this_property": ["Our DFT code, r²SCAN+rVV10 single point with Bader charges (20 atoms, 180 k-points, spin-polarised): 2.5 min on 16 vCPUs (AMD EPYC)."]}}